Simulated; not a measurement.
{"formula": "La4CoSn8", "space_group": "Pmm2", "property": "orbital make-up of the electronic states", "method": {"name": "r²SCAN, with Löwdin's projections of the states", "program": "our DFT code", "known_error": "In our tests on 61 crystals, our DFT code and VASP agreed within 0.05 eV on a centre and 1 point on a share nine times in ten, but another choice of orbitals often changes a share by 10 to 60% of itself, and typically moves a centre by 0.1 eV, or by 0.3 for an early metal's d and 0.7 for a metal's p."}, "notes": ["Our DFT code projects the states on free atoms' orbitals, made orthogonal by Löwdin's method, and our own script averages over energy, so counts and shares are approximate.", "A shell's centre is the mean energy of the middle 80% of its filled states, over all its element's atoms, and its marks are the means around their 10% and 90% points. Its count includes its share of the bonds, so a formally empty shell has one too.", "Energies are from the Fermi level, and states are counted down to −12 eV, or −17 for La 5d, Sn 5s and Sn 5p. A shell may have gaps between its marks, so its centre is a mean and needn't be a level. Weight in a distant band can pull a mark far out, and the centre too.", "Densities of states are of both spins, and are converged to about 5%, except beside narrow peaks and in dips. Those at the Fermi level are averaged over about 0.1 eV, so beside a steep edge they take in its tail.", "The rest of the states lies in shells that aren't named, such as most elements' outer s, or in no orbital, as between the atoms. Most metals' empty p shells aren't projected on, so their neighbours' counts and shares take in part of that weight.", "The d shell of La is wide enough to take in part of the neighbours' states, so its weight in the filled states and at the Fermi level can be too high.", "The f shell of La is empty in the free atom, so its count is mixed in from other states, and its weight in the filled states and at the Fermi level depends much on the projection.", "These states are calculated without spin–orbit coupling, which would split Sn 5p.", "The remaining notes are on the crystal's structure and ground state.", "r²SCAN puts the magnetic metals Cr, Fe and Co too low in energy beside many of their compounds, so one that has been made can seem unstable, most of all where that element is among its competing phases.", "r²SCAN can give a metal moments that are too large, or that the real one lacks, and can choose the wrong order."], "values": {"filled_shells": {"La 5d": {"electrons_per_atom": 2.2, "centre_eV": -1.87, "lower_mark_eV": -6.7, "upper_mark_eV": -0.3}, "La 4f": {"electrons_per_atom": 0.1, "centre_eV": -1.27, "lower_mark_eV": -4.6, "upper_mark_eV": -0.2}, "Co 3d": {"electrons_per_atom": 7.9, "centre_eV": -1.95, "lower_mark_eV": -3.3, "upper_mark_eV": -0.6}, "Sn 5s": {"electrons_per_atom": 1.4, "centre_eV": -7.0, "lower_mark_eV": -8.9, "upper_mark_eV": -3.6}, "Sn 5p": {"electrons_per_atom": 2.7, "centre_eV": -2.08, "lower_mark_eV": -5.9, "upper_mark_eV": -0.5}}, "states_at_the_fermi_level_per_eV_per_atom": 0.4, "mean_states_per_eV_per_atom_in_ranges_from_the_fermi_level": {"−1.5 to 0 eV": 0.9, "−0.3 to 0 eV": 0.6, "0 to 0.3 eV": 0.39, "0 to 1.5 eV": 0.46}, "shares_at_the_fermi_level_percent": {"Sn 5p": 42, "La 5d": 35, "Co 3d": 13, "La 4f": 4, "Sn 5s": 3, "the rest": 3}, "states_at_the_fermi_level_per_eV_per_atom_of_its_element": {"La 5d": 0.46, "La 4f": 0.058, "Co 3d": 0.66, "Sn 5s": 0.02, "Sn 5p": 0.27}}, "structure": {"cell": {"a": 4.483, "b": 4.557, "c": 18.041}, "sites": [["La", "1a", 0, 0, 0], ["La", "1b", 0, 0.5, 0.4997], ["La", "1c", 0.5, 0, 0.2099], ["La", "1d", 0.5, 0.5, 0.7105], ["Co", "1a", 0, 0, 0.794], ["Sn", "1a", 0, 0, 0.3579], ["Sn", "1a", 0, 0, 0.6523], ["Sn", "1b", 0, 0.5, 0.1584], ["Sn", "1b", 0, 0.5, 0.8618], ["Sn", "1c", 0.5, 0, 0.5496], ["Sn", "1c", 0.5, 0, 0.8608], ["Sn", "1d", 0.5, 0.5, 0.0539], ["Sn", "1d", 0.5, 0.5, 0.352]], "relaxed_in": "r²SCAN", "starting_structure": "a calculated one from the Alexandria database"}, "ground_state": {"method": "r²SCAN", "program": "our DFT code", "energy_above_hull_meV_per_atom": 17, "magnetic_order": "antiferromagnetic"}, "notes_on_the_results": {"notes": ["Within 1.5 eV of the Fermi level the density of states, per eV and atom and averaged over about 0.1 eV, is highest (1.06) at −0.65 eV. Within 1.5 eV of the Fermi level it is lowest (0.34) at +0.80 eV."]}, "run_times": {"this_property": ["Our DFT code, r²SCAN single point with density of states (26 atoms, 96 k-points, 480-point k-mesh for the density of states, spin-polarised): 9.0 min on 16 vCPUs (AMD EPYC)."]}}